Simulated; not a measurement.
{"subject": "A step of wet etching: the Si–N bond of SiH₃–NHSiH₃, attacked in water by H₃O⁺ (hydrolysis), with 3 further water molecules", "context": "The cluster is a free molecule that stands for one site of hydrogen-rich nitride or polysilazane, with no lattice to hold it. The etchant is met in acid baths. Clusters and etchants are crossed systematically, so this needn't be a workable etch, and one step's rate isn't a film's etch rate.", "cluster_smiles": "[SiH3][NH:2][SiH3:1]", "etchant_smiles": "[OH3+:3]", "numbered_atoms": "1 is the centre, 2 leaves it, and 3 or an atom like it attacks. Protons on N, O, S and halogens are free to move, so the names are of the starting forms.", "total_charge": 1, "method": {"search": "A learned potential (OrbMol-v2), with a correction for the solvent that we fitted to DFT, searched at random for the complexes, intermediates and saddles, with protons passing directly or by way of the other molecules. It kept only paths on which the named etchant breaks the named bond, though a water may bind the centre too, and which leave the cluster's other bonds whole. So an attack by another of the molecules, on another bond or on a capping group may be faster. Most of that search ran on a quicker network that we taught to copy the potential, which then refined the lowest. All structures are closed shells, so no path by way of radicals, or of the solid's own electrons and holes, was searched.", "structures_and_vibrations": "B3LYP-D4 in PySCF, in a C-PCM continuum of water with SMD's radii (but at least 2 Å for metals), then converged the lowest candidates, followed each saddle downhill to both its ends by relaxations in short steps, and gave the vibrations, by differences of its forces. Its basis is def2-SVP on H to F, and def2-TZVP on heavier atoms without the main groups' f functions, with diffuse functions on N, chalcogens and halogens. Every structure, vibration and energy here is from DFT or beyond. ", "energies": "Final energies are single points by PySCF, in the def2-TZVPD basis with density fitting, in SMD's continuum of water at 25 °C, with SMD18's radii for Br and I and at least 2 Å for each metal. Elements past Kr have def2's scalar-relativistic core potentials, and there is no other relativity, no spin–orbit coupling and no counterpoise correction. The second continuum is C-PCM, with 1.2 times the van der Waals radii (1.32 Å for H, and at least 2.4 Å for metals) and no surface tensions. The values in a vacuum are on the same structures. There most ions with two or more negative charges don't bind their last electrons, which only the basis holds in. CCSD(T) is a composite estimate of its basis limit in a vacuum, with ωB97M-V's solvation energy added: Hartree–Fock in quadruple zeta, MP2's correlation extrapolated from triple and quadruple zeta (both by PySCF), and Psi4's DLPNO-CCSD(T) less its local MP2 in triple zeta, with its normal cut-offs, but for a tight one on pairs and looser ones on triples. The bases are jun-cc-pV(n+d)Z for H, B to F and Al to Cl, cc-pwCVnZ for the d block, and aug-cc-pwCVnZ less its highest diffuse shell for the heavier p block, with core potentials from Cu on. The d block's outer cores and the heavier p block's d shells are correlated, and other cores are frozen. On 14 small reactions of ours, the local approximation was 0.014 eV (0.6% of their mean size) from canonical CCSD(T) on average, and at most 0.04 eV (3%), and bound every complex a little too weakly.", "charges_and_bond_orders": "Charges, Wiberg's bond orders (both in intrinsic atomic orbitals) and frontier levels are ωB97M-V's in SMD. Atoms are numbered by their lines in that point's own structure, and angles are in degrees.", "free_energies": "A free energy adds to each method's energy the zero-point and thermal terms of a rigid rotor and harmonic oscillator, with Grimme's free-rotor entropy for soft modes, at 1 mol/L. Each state is the lowest arrangement that was found for it, with no symmetry number or entropy of conformers, so values are for one bond. Changes of conformer and of hydrogen bonds, the moves of protons away from an intermediate's centre or within the reactants' and products' complexes, and a metal's uptake of water are all taken to be fast.", "barriers_and_rates": "The barrier is the largest rise in free energy along the path, from the separate reactants, their complex, or any intermediate that is reached before that rise's top. B3LYP-D4, with estimated thermal terms, judges which minima off the path are so reached. But where such a minimum seemed deep enough to raise the barrier, and its way in lay within about 30 kJ/mol of that top, ωB97M-V at 25 °C settles it for all methods. Every method's barrier is along the path that is lowest by ωB97M-V, which needn't be its own lowest. Rates are Eyring's, with no tunnelling or recrossing. The continuum is that of pure water at 25 °C at every temperature, which is a rough stand-in for a hot or concentrated bath, and its own entropy is counted in the energy. Bringing molecules together costs a gas's entropy here, so a barrier from the separate reactants probably grows too fast with temperature, by roughly 15 kJ/mol in 100 K, and these rates give no reliable activation energy."}, "known_errors": "These calculations missed their check against measurements, in every method. On 31 measured rates of molecules in water, ωB97M-V's barriers are 13 kJ/mol (17%) off on average, which is over a hundredfold in rate. It orders 49 of 53 clearly different pairs of molecules' rates rightly, but its differences are about as far off as the measured ones are large. Against 19 etch rates of Si, Ge and their compounds, each taken as one site's barrier, it's 27 kJ/mol (30%) off, and orders only 16 of 21 clear pairs rightly, so it doesn't predict selectivities. Its 22 activation energies are 30 kJ/mol (51%) too low on average. No molecule tested an oxidation, fluoride's attack on Si, or any bond of Si or Ge but Si–O, and nothing tested HfO₂, ZrO₂, a low-k film or any III–V compound but AlN. For Si–N bonds, ωB97M-V's barriers are 38 kJ/mol (40%) too low on average against six etch rates of silicon nitride, and they wrongly make it faster than silica in dilute HF. Water's own path also runs in such a bath, so a barrier above water's doesn't mean that this etchant slows the step. In our own tests, three new searches in place of the one, with an earlier and less thorough way of following them up, moved 102 barriers by 4 kJ/mol (6%) on average, 13 of them by over 10, and by at most 26. Converging and vibrating the structures again in a triple-zeta basis on every atom moved 21 smaller cases' barriers by 1.2 kJ/mol (1.4%) on average, and by at most 4. The forces leave out the grid's response. Adding it, on a finer grid, moved 34 structures' free energies by 0.3 kJ/mol on average (0.4% of a typical barrier), and by at most 3.", "separate_reactants": {"about": "The zero of every level is the cluster alone at 1 mol/L, and the etchant together with its waters at 1 mol/L, each in the continuum.", "cluster": {"centre": "Si3", "centre's_charge": 0.95, "centre's_neighbours": [{"atoms": "Si3–N2", "group": "NH(Si), which leaves", "length_ang": 1.728, "bond_order": 0.82, "charge": -1.19, "hydrogen_bonds_accepted": 0}, {"atoms": "Si3–H8", "group": "H", "length_ang": 1.487, "bond_order": 0.91, "charge": -0.18, "angle_from_the_leaving_atom": 112}, {"atoms": "Si3–H9", "group": "H", "length_ang": 1.482, "bond_order": 0.94, "charge": -0.16, "angle_from_the_leaving_atom": 108}, {"atoms": "Si3–H10", "group": "H", "length_ang": 1.488, "bond_order": 0.91, "charge": -0.18, "angle_from_the_leaving_atom": 112}], "highest_filled_eV": -9.619, "lowest_empty_eV": 1.093}, "etchant_with_its_waters": {"molecules": "H₃O⁺ + 3 H₂O", "highest_filled_eV": -12.24, "imaginary_modes_counted_as_real_per_cm": ["30i"]}}, "mechanism": "associative: the centre takes a new group, and the bond breaks afterwards", "lowest_path_found": [{"point": "the reactants' complex", "molecules": "Si₂H₈N⁺ + 4 H₂O", "free_energy_at_25_C_kJ_per_mol": {"ωB97M-V": 32.7, "PBE0-D3(BJ)": 28.1, "r²SCAN-D4": 33.4, "LC-ωPBE-D3(BJ)": 31.4, "CCSD(T)": 30.0, "ωB97M-V in C-PCM": 26.2}, "energy_without_thermal_terms_by_ωB97M-V_kJ_per_mol": -25.2, "centre": "Si3", "centre's_charge": 0.92, "centre's_neighbours": [{"atoms": "Si3–N2", "group": "NH₂(Si), which leaves", "length_ang": 1.821, "bond_order": 0.67, "charge": -0.98, "hydrogen_bonds_accepted": 0}, {"atoms": "Si3–H12", "group": "H", "length_ang": 1.475, "bond_order": 0.95, "charge": -0.13, "angle_from_the_leaving_atom": 106}, {"atoms": "Si3–H13", "group": "H", "length_ang": 1.475, "bond_order": 0.96, "charge": -0.12, "angle_from_the_leaving_atom": 106}, {"atoms": "Si3–H14", "group": "H", "length_ang": 1.476, "bond_order": 0.95, "charge": -0.13, "angle_from_the_leaving_atom": 106}]}, {"point": "held point 1", "what": "No lower saddle was found for this part, in which Si3–O4 forms. In its place this is the structure relaxed with Si3–O4 held apart, from which DFT falls to the bonded side when it's let go.", "force_left_on_that_bond_eV_per_ang": 0.11, "free_energy_at_25_C_kJ_per_mol": {"ωB97M-V": 38.9, "PBE0-D3(BJ)": 38.2, "r²SCAN-D4": 42.2, "LC-ωPBE-D3(BJ)": 38.0, "CCSD(T)": 36.1, "ωB97M-V in C-PCM": 31.8}, "energy_without_thermal_terms_by_ωB97M-V_kJ_per_mol": -13.9, "centre": "Si3", "centre's_charge": 0.91, "centre's_neighbours": [{"atoms": "Si3–N2", "group": "NH₂(Si), which leaves", "length_ang": 1.841, "bond_order": 0.65, "charge": -0.95, "hydrogen_bonds_accepted": 0}, {"atoms": "Si3–O4", "group": "OH₂", "length_ang": 3.366, "bond_order": 0, "charge": -0.76, "hydrogen_bonds_accepted": 1, "angle_from_the_leaving_atom": 166}, {"atoms": "Si3–H12", "group": "H", "length_ang": 1.472, "bond_order": 0.95, "charge": -0.13, "angle_from_the_leaving_atom": 104}, {"atoms": "Si3–H13", "group": "H", "length_ang": 1.474, "bond_order": 0.95, "charge": -0.12, "angle_from_the_leaving_atom": 106}, {"atoms": "Si3–H14", "group": "H", "length_ang": 1.471, "bond_order": 0.96, "charge": -0.12, "angle_from_the_leaving_atom": 105}]}, {"point": "intermediate 1", "what": "an adduct", "molecules": "Si₂H₁₀NO⁺ + 3 H₂O", "free_energy_at_25_C_kJ_per_mol": {"ωB97M-V": 12.5, "PBE0-D3(BJ)": 11.6, "r²SCAN-D4": 12.8, "LC-ωPBE-D3(BJ)": 12.8, "CCSD(T)": 12.5, "ωB97M-V in C-PCM": 4.7}, "energy_without_thermal_terms_by_ωB97M-V_kJ_per_mol": -57.5, "centre": "Si3", "centre's_charge": 0.94, "centre's_neighbours": [{"atoms": "Si3–N2", "group": "NH₂(Si), which leaves", "length_ang": 2.071, "bond_order": 0.41, "charge": -0.94, "hydrogen_bonds_accepted": 0}, {"atoms": "Si3–O4", "group": "OH₂", "length_ang": 1.889, "bond_order": 0.42, "charge": -0.72, "hydrogen_bonds_accepted": 0, "angle_from_the_leaving_atom": 177}, {"atoms": "Si3–H12", "group": "H", "length_ang": 1.474, "bond_order": 0.92, "charge": -0.17, "angle_from_the_leaving_atom": 89}, {"atoms": "Si3–H13", "group": "H", "length_ang": 1.477, "bond_order": 0.91, "charge": -0.18, "angle_from_the_leaving_atom": 89}, {"atoms": "Si3–H14", "group": "H", "length_ang": 1.474, "bond_order": 0.93, "charge": -0.16, "angle_from_the_leaving_atom": 88}], "imaginary_modes_counted_as_real_per_cm": ["33i"]}, {"point": "held point 2", "what": "No lower saddle was found for this part, in which Si3–N2 breaks and H22 moves from O4 to O7. In its place this is the structure relaxed with N2–Si3 held apart, from which DFT falls to the bonded side when it's let go.", "force_left_on_that_bond_eV_per_ang": 0.12, "free_energy_at_25_C_kJ_per_mol": {"ωB97M-V": 31.2, "PBE0-D3(BJ)": 32.0, "r²SCAN-D4": 27.8, "LC-ωPBE-D3(BJ)": 34.3, "CCSD(T)": 33.7, "ωB97M-V in C-PCM": 32.0}, "energy_without_thermal_terms_by_ωB97M-V_kJ_per_mol": -23.3, "centre": "Si3", "centre's_charge": 1.02, "centre's_neighbours": [{"atoms": "Si3–N2", "group": "NH₂(Si), which leaves", "length_ang": 3.416, "bond_order": 0.04, "charge": -1.03, "hydrogen_bonds_accepted": 0}, {"atoms": "Si3–O4", "group": "OH", "length_ang": 1.673, "bond_order": 0.71, "charge": -0.86, "hydrogen_bonds_accepted": 1, "angle_from_the_leaving_atom": 179}, {"atoms": "Si3–H12", "group": "H", "length_ang": 1.48, "bond_order": 0.91, "charge": -0.18, "angle_from_the_leaving_atom": 72}, {"atoms": "Si3–H13", "group": "H", "length_ang": 1.48, "bond_order": 0.91, "charge": -0.18, "angle_from_the_leaving_atom": 70}, {"atoms": "Si3–H14", "group": "H", "length_ang": 1.477, "bond_order": 0.94, "charge": -0.16, "angle_from_the_leaving_atom": 74}]}, {"point": "the products' complex", "molecules": "SiH₆N⁺ + SiH₄O + 3 H₂O", "free_energy_at_25_C_kJ_per_mol": {"ωB97M-V": -24.2, "PBE0-D3(BJ)": -26.1, "r²SCAN-D4": -25.9, "LC-ωPBE-D3(BJ)": -23.3, "CCSD(T)": -26.6, "ωB97M-V in C-PCM": -33.3}, "energy_without_thermal_terms_by_ωB97M-V_kJ_per_mol": -85.0, "centre": "Si3", "centre's_charge": 1.03, "centre's_neighbours": [{"atoms": "Si3–N2", "group": "NH₃(Si), which leaves", "length_ang": 4.056, "bond_order": 0, "charge": -0.8, "hydrogen_bonds_accepted": 0}, {"atoms": "Si3–O7", "group": "OH", "length_ang": 1.655, "bond_order": 0.75, "charge": -0.91, "hydrogen_bonds_accepted": 1}, {"atoms": "Si3–H12", "group": "H", "length_ang": 1.481, "bond_order": 0.93, "charge": -0.17}, {"atoms": "Si3–H13", "group": "H", "length_ang": 1.485, "bond_order": 0.91, "charge": -0.18}, {"atoms": "Si3–H14", "group": "H", "length_ang": 1.485, "bond_order": 0.91, "charge": -0.19}]}], "barrier": {"at_25_C_kJ_per_mol": {"ωB97M-V": 38.9, "PBE0-D3(BJ)": 38.2, "r²SCAN-D4": 42.2, "LC-ωPBE-D3(BJ)": 38.0, "CCSD(T)": 36.1, "ωB97M-V in C-PCM": 32.0}, "range_over_the_methods_kJ_per_mol": 10.2, "that_range_as_percent_of_ωB97M-V's_barrier": 26, "by_ωB97M-V_it_runs": "from the separate reactants to held point 1", "its_parts_by_ωB97M-V_kJ_per_mol": {"energy_in_a_vacuum": -61.0, "the_continuum": 47.1, "zero_point_energy": 7.3, "thermal_enthalpy": 1.3, "minus_T_times_entropy": 44.1}, "the_same_rise_by_the_structures'_B3LYP-D4_kJ_per_mol": 35.5}, "rates": [{"celsius": 25, "barrier_by_ωB97M-V_kJ_per_mol": 38.9, "log10_of_the_rate_per_second_with_1_mol_per_L_of_etchant": {"ωB97M-V": 6.0, "PBE0-D3(BJ)": 6.1, "r²SCAN-D4": 5.4, "LC-ωPBE-D3(BJ)": 6.1, "CCSD(T)": 6.5, "ωB97M-V in C-PCM": 7.2}, "log10_of_the_dilute_rate_constant_from_the_separate_reactants_by_ωB97M-V_L_per_mol_s": 6.0}, {"celsius": 80, "barrier_by_ωB97M-V_kJ_per_mol": 47.1, "log10_of_the_rate_per_second_with_1_mol_per_L_of_etchant": {"ωB97M-V": 5.9, "PBE0-D3(BJ)": 6.0, "r²SCAN-D4": 5.4, "LC-ωPBE-D3(BJ)": 6.0, "CCSD(T)": 6.3, "ωB97M-V in C-PCM": 6.8}}, {"celsius": 160, "barrier_by_ωB97M-V_kJ_per_mol": 58.8, "log10_of_the_rate_per_second_with_1_mol_per_L_of_etchant": {"ωB97M-V": 5.9, "PBE0-D3(BJ)": 5.9, "r²SCAN-D4": 5.5, "LC-ωPBE-D3(BJ)": 6.0, "CCSD(T)": 6.2, "ωB97M-V in C-PCM": 6.4}}], "another_path": {"mechanism": "associative: the centre takes a new group, and the bond breaks afterwards", "points": ["the reactants' complex", "held point 1", "intermediate 1", {"point": "saddle 1", "what": "Between the two ends of its descents, H19 moves from O5 to O4.", "unstable_mode_per_cm": "568i", "that_mode_mostly_changes": ["O5–H19", "O4–H19"], "free_energy_at_25_C_kJ_per_mol": {"ωB97M-V": 14.1, "PBE0-D3(BJ)": 9.8, "r²SCAN-D4": 9.6, "LC-ωPBE-D3(BJ)": 10.4, "CCSD(T)": 18.7, "ωB97M-V in C-PCM": 10.7}, "energy_without_thermal_terms_by_ωB97M-V_kJ_per_mol": -41.3, "note": "By ωB97M-V, with the thermal terms, it lies under a neighbouring minimum, and so is no barrier from that side.", "centre": "Si3", "centre's_charge": 0.96, "centre's_neighbours": [{"atoms": "Si3–N2", "group": "NH₂(Si), which leaves", "length_ang": 2.138, "bond_order": 0.36, "charge": -0.94, "hydrogen_bonds_accepted": 0}, {"atoms": "Si3–O5", "group": "OH", "length_ang": 1.827, "bond_order": 0.48, "charge": -0.79, "hydrogen_bonds_accepted": 1, "angle_from_the_leaving_atom": 177}, {"atoms": "Si3–H12", "group": "H", "length_ang": 1.475, "bond_order": 0.91, "charge": -0.18, "angle_from_the_leaving_atom": 86}, {"atoms": "Si3–H13", "group": "H", "length_ang": 1.476, "bond_order": 0.92, "charge": -0.17, "angle_from_the_leaving_atom": 87}, {"atoms": "Si3–H14", "group": "H", "length_ang": 1.48, "bond_order": 0.9, "charge": -0.19, "angle_from_the_leaving_atom": 86}], "other_changing_bonds": [{"atoms": "O4–H19", "length_ang": 1.199, "bond_order": 0.43}, {"atoms": "O5–H19", "length_ang": 1.216, "bond_order": 0.41}]}, {"point": "intermediate 2", "what": "an adduct", "molecules": "Si₂H₉NO + H₃O⁺ + 2 H₂O", "free_energy_at_25_C_kJ_per_mol": {"ωB97M-V": 18.0, "PBE0-D3(BJ)": 15.5, "r²SCAN-D4": 15.4, "LC-ωPBE-D3(BJ)": 17.1, "CCSD(T)": 22.9, "ωB97M-V in C-PCM": 17.3}, "energy_without_thermal_terms_by_ωB97M-V_kJ_per_mol": -43.8, "centre": "Si3", "centre's_charge": 0.97, "centre's_neighbours": [{"atoms": "Si3–N2", "group": "NH₂(Si), which leaves", "length_ang": 2.313, "bond_order": 0.27, "charge": -0.96, "hydrogen_bonds_accepted": 0}, {"atoms": "Si3–O5", "group": "OH", "length_ang": 1.756, "bond_order": 0.57, "charge": -0.86, "hydrogen_bonds_accepted": 1, "angle_from_the_leaving_atom": 176}, {"atoms": "Si3–H12", "group": "H", "length_ang": 1.48, "bond_order": 0.9, "charge": -0.19, "angle_from_the_leaving_atom": 82}, {"atoms": "Si3–H13", "group": "H", "length_ang": 1.478, "bond_order": 0.92, "charge": -0.17, "angle_from_the_leaving_atom": 82}, {"atoms": "Si3–H14", "group": "H", "length_ang": 1.475, "bond_order": 0.92, "charge": -0.18, "angle_from_the_leaving_atom": 81}]}, {"point": "held point 3", "what": "No lower saddle was found for this part, in which Si3–N2 breaks. In its place this is the structure relaxed with N2–Si3 held apart, from which DFT falls to the bonded side when it's let go.", "force_left_on_that_bond_eV_per_ang": 0.12, "free_energy_at_25_C_kJ_per_mol": {"ωB97M-V": 18.6, "PBE0-D3(BJ)": 20.1, "r²SCAN-D4": 18.4, "LC-ωPBE-D3(BJ)": 20.1, "CCSD(T)": 22.3, "ωB97M-V in C-PCM": 20.3}, "energy_without_thermal_terms_by_ωB97M-V_kJ_per_mol": -31.2, "centre": "Si3", "centre's_charge": 1.02, "centre's_neighbours": [{"atoms": "Si3–N2", "group": "NH₂(Si), which leaves", "length_ang": 3.416, "bond_order": 0.04, "charge": -1.03, "hydrogen_bonds_accepted": 0}, {"atoms": "Si3–O5", "group": "OH", "length_ang": 1.685, "bond_order": 0.7, "charge": -0.86, "hydrogen_bonds_accepted": 1, "angle_from_the_leaving_atom": 167}, {"atoms": "Si3–H12", "group": "H", "length_ang": 1.479, "bond_order": 0.91, "charge": -0.18, "angle_from_the_leaving_atom": 70}, {"atoms": "Si3–H13", "group": "H", "length_ang": 1.48, "bond_order": 0.92, "charge": -0.17, "angle_from_the_leaving_atom": 82}, {"atoms": "Si3–H14", "group": "H", "length_ang": 1.474, "bond_order": 0.94, "charge": -0.16, "angle_from_the_leaving_atom": 67}], "other_imaginary_modes_counted_as_real_per_cm": ["32i", "6i"]}, "the products' complex"], "barrier_at_25_C_kJ_per_mol": {"ωB97M-V": 38.9, "PBE0-D3(BJ)": 38.2, "r²SCAN-D4": 42.2, "LC-ωPBE-D3(BJ)": 38.0, "CCSD(T)": 36.1, "ωB97M-V in C-PCM": 31.8}}, "net_reaction": {"about": "That bond's reaction with the neutral reagent, between separate molecules in the continuum with no explicit water, each at 1 mol/L but for water, which is pure. Against eight measured equilibria, ωB97M-V's net reactions are 28 kJ/mol (109%) too favourable for the four in which HF replaces a borate's OH, and 6 (47%) off on average for the rest.", "smiles": "O + [SiH3]N[SiH3] >> N[SiH3] + O[SiH3]", "free_energy_at_25_C_kJ_per_mol": {"ωB97M-V": -29.9, "PBE0-D3(BJ)": -26.4, "r²SCAN-D4": -31.8, "LC-ωPBE-D3(BJ)": -26.0, "CCSD(T)": -27.7, "ωB97M-V in C-PCM": -34.2}, "energy_without_thermal_terms_by_ωB97M-V_kJ_per_mol": -19.2}, "starts_in_the_search": 10672, "doubts": ["Some of these results are doubtful; see the notes after them."], "series": ["Si–NHSiH₃, with NH₂ or H on the centre, in which what changes is the number of H groups on the centre", "SiH₃–NHSiH₃ with each etchant"], "structures_ang": {"the separate cluster": ["Si 0.939 0.065 -1.258", "N -0.004 0.612 0.083", "Si -0.938 -0.284 1.228", "H 2.367 0.458 -1.127", "H 0.448 0.623 -2.547", "H 0.842 -1.413 -1.302", "H -0.006 1.626 0.224", "H -2.368 0.123 1.211", "H -0.835 -1.718 0.870", "H -0.444 -0.092 2.618"], "the reactants' complex": ["Si -2.035 0.384 -2.195", "N -0.941 0.430 -0.740", "Si -1.281 1.595 0.619", "O -0.740 -2.063 0.432", "O 1.663 0.977 -1.420", "O 1.156 -1.310 2.289", "O 3.045 -0.450 0.434", "H -2.005 1.737 -2.783", "H -1.476 -0.638 -3.099", "H -3.376 0.026 -1.695", "H 3.713 0.076 0.900", "H -1.242 2.947 0.029", "H -0.216 1.381 1.617", "H -2.619 1.253 1.138", "H 0.058 0.612 -1.067", "H -0.099 -1.882 1.159", "H -1.556 -2.346 0.873", "H 2.208 0.461 -0.769", "H 1.928 0.652 -2.294", "H 1.473 -1.973 2.924", "H 0.823 -0.578 2.834", "H 2.416 -0.743 1.134", "H -0.899 -0.546 -0.319"], "held point 1": ["Si 1.664 2.700 1.281", "N 0.823 1.097 1.571", "Si -0.797 0.780 0.755", "O -3.300 -0.346 -1.193", "O -1.521 -2.466 -1.205", "O 2.380 -0.943 0.645", "O 1.093 -1.735 -1.603", "H 0.755 3.741 1.797", "H 1.842 2.778 -0.180", "H 2.940 2.634 2.016", "H 0.147 -1.998 -1.467", "H -0.502 0.889 -0.683", "H -1.708 1.834 1.237", "H -1.183 -0.571 1.190", "H 0.723 0.946 2.588", "H -4.223 -0.579 -1.003", "H -3.340 0.157 -2.022", "H -1.810 -3.103 -1.875", "H -2.179 -1.732 -1.247", "H 3.260 -0.636 0.375", "H 1.946 -1.265 -0.190", "H 1.507 -2.497 -2.036", "H 1.481 0.312 1.248"], "intermediate 1": ["Si 3.354 -1.693 -1.576", "N 2.135 -0.632 -2.362", "Si 0.743 0.261 -1.116", "O -0.506 1.156 -0.016", "O -3.061 0.326 2.699", "O -0.380 1.058 2.593", "O -3.036 0.508 -0.075", "H 3.969 -0.901 -0.492", "H 4.366 -2.109 -2.572", "H 2.615 -2.857 -1.047", "H 2.592 0.127 -2.883", "H 1.840 1.026 -0.495", "H 0.413 -1.075 -0.578", "H 0.041 0.751 -2.315", "H -1.487 0.934 -0.136", "H 1.611 -1.158 -3.074", "H -0.359 1.126 0.987", "H -3.277 -0.552 3.052", "H -3.636 0.939 3.187", "H 0.187 0.354 2.944", "H -1.305 0.757 2.757", "H -3.638 1.204 -0.383", "H -3.180 0.448 0.899"], "held point 2": ["Si 4.130 -1.103 -2.035", "N 2.774 -0.990 -3.094", "Si 0.405 -0.124 -0.790", "O -0.776 0.290 0.320", "O -3.435 1.182 2.827", "O -0.957 -0.221 2.888", "O -2.865 1.640 0.367", "H 4.489 0.270 -1.602", "H 5.355 -1.722 -2.621", "H 3.741 -1.925 -0.862", "H 2.789 -0.305 -3.848", "H 1.704 0.436 -0.354", "H 0.490 -1.599 -0.885", "H -0.044 0.476 -2.063", "H -3.548 1.279 -0.228", "H 2.314 -1.844 -3.409", "H -0.737 0.008 1.286", "H -4.248 0.671 2.981", "H -3.517 1.974 3.384", "H -1.074 -1.152 3.131", "H -1.836 0.195 3.020", "H -1.981 1.075 0.250", "H -3.174 1.490 1.336"], "the products' complex": ["Si 1.329 -0.431 -1.913", "N 1.086 1.053 -0.882", "Si 1.998 -0.839 2.588", "O -1.667 -0.748 1.712", "O -2.623 -0.417 -0.870", "O -1.475 2.054 -1.352", "O 0.879 -0.057 1.651", "H 0.162 -1.289 -1.639", "H 1.378 0.034 -3.312", "H 2.598 -1.037 -1.470", "H 0.162 1.521 -1.086", "H 3.321 -0.326 2.168", "H 1.782 -0.554 4.029", "H 1.936 -2.308 2.378", "H -0.090 -0.315 1.704", "H 1.825 1.758 -0.999", "H -2.226 -1.088 -1.450", "H -2.053 -0.632 0.812", "H -1.975 1.211 -1.251", "H -1.638 2.340 -2.264", "H -3.582 -0.528 -0.975", "H -2.194 -0.175 2.291", "H 1.065 0.774 0.131"], "saddle 1": ["Si -2.979 -1.386 -0.181", "N -2.511 -0.539 1.322", "Si -0.414 -0.167 1.502", "O 2.557 0.409 -0.503", "O 1.366 0.234 1.590", "O 2.746 2.992 -1.132", "O 0.984 -0.849 -2.260", "H -2.631 -2.809 0.012", "H -4.427 -1.224 -0.441", "H -2.185 -0.790 -1.278", "H -2.799 -1.071 2.152", "H -0.607 0.827 0.429", "H -0.685 0.169 2.914", "H -0.234 -1.591 1.141", "H 3.268 3.156 -1.934", "H -2.975 0.373 1.411", "H 1.991 -0.054 -1.186", "H 1.899 -0.251 2.242", "H 1.986 0.324 0.548", "H 1.883 3.399 -1.314", "H 2.615 1.372 -0.770", "H 0.048 -0.710 -2.038", "H 1.103 -1.812 -2.223"], "intermediate 2": ["Si -1.978 2.604 -0.729", "N -1.453 2.424 0.949", "Si 0.379 1.027 1.160", "O 1.753 -1.971 -0.425", "O 1.693 -0.129 1.292", "O 0.756 -4.102 0.656", "O 0.179 -1.105 -2.300", "H -1.938 1.261 -1.355", "H -3.351 3.155 -0.832", "H -1.015 3.511 -1.389", "H -2.165 2.013 1.560", "H 0.891 1.872 0.057", "H 0.416 1.615 2.515", "H -0.639 0.007 0.842", "H 1.342 -2.811 -0.022", "H -1.186 3.315 1.379", "H 1.145 -1.646 -1.175", "H 2.574 0.223 1.499", "H 1.765 -1.222 0.305", "H -0.210 -4.059 0.749", "H 0.920 -4.903 0.131", "H -0.519 -0.541 -1.926", "H 0.639 -0.538 -2.941"], "held point 3": ["Si -2.335 2.488 -0.845", "N -2.250 2.597 0.875", "Si 0.775 1.031 1.131", "O 1.889 -2.054 -0.565", "O 2.116 0.019 1.001", "O 0.999 -4.068 0.758", "O 0.054 -1.314 -2.204", "H -3.690 2.692 -1.436", "H -1.435 3.522 -1.412", "H -1.878 1.136 -1.256", "H -2.745 1.908 1.441", "H 0.809 2.025 0.036", "H 0.789 1.707 2.448", "H -0.359 0.099 1.000", "H 1.534 -2.847 -0.018", "H -2.315 3.516 1.312", "H 1.161 -1.767 -1.231", "H 3.007 0.403 1.040", "H 2.034 -1.274 0.063", "H 1.672 -4.451 1.345", "H 0.262 -3.828 1.343", "H 0.417 -0.916 -3.012", "H -0.511 -0.624 -1.816"]}, "notes_on_the_results": {"doubts": ["The highest point of the climb is held point 1, and no saddle, so the barrier is only a rough one."]}, "run_times": ["search by a learned potential (OrbMol-v2) plus a model of solvation, 2 runs (13 to 23 atoms): 310 to 1,014 s each on 16 vCPUs (AMD EPYC, Intel Xeon).", "convergence of saddles, with the descents to their ends, by B3LYP-D4 in C-PCM water, in PySCF, 4 runs (23 atoms): 301 to 488 s each on 8 vCPUs (AMD EPYC, Intel Xeon).", "relaxation of the lowest candidates by B3LYP-D4 in C-PCM water, in PySCF, 4 runs (23 atoms): 261 to 410 s each on 8 vCPUs (AMD EPYC).", "vibrations by B3LYP-D4 in C-PCM water, in PySCF, 8 runs (23 atoms): 308 to 465 s each on 16 vCPUs (AMD EPYC, Intel Xeon).", "search by a learned potential (OrbMol-v2) plus a model of solvation, 4 runs (3 to 10 atoms): 10 to 133 s each on 4 vCPUs (AMD EPYC).", "relaxation of the lowest candidates by B3LYP-D4 in C-PCM water, in PySCF, 5 runs (3 to 13 atoms): 17 to 107 s each on 4 vCPUs (AMD EPYC).", "vibrations by B3LYP-D4 in C-PCM water, in PySCF, 5 runs (3 to 13 atoms): 7 to 149 s each on 4 vCPUs (AMD EPYC, Intel Xeon).", "def2-TZVPD single points in PySCF, in four functionals in SMD water, and in ωB97M-V also in C-PCM and a vacuum, 13 runs (3 to 23 atoms): 18 to 480 s each on 4 vCPUs (AMD EPYC, Intel Xeon)."]}